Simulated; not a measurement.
{"formula": "LaY2Zr", "space_group": "R3m", "property": "optical response and colour of a metal", "method": {"name": "r²SCAN", "program": "dft", "known_error": "In our tests on 21 metals, its reflectance near 633 nm missed the measured one by 4 percentage points in the median, but by 19 to 28 in copper, TiN and AuAl₂, and in an earlier test by 38 in VN."}, "notes": ["The spectrum is that of independent particles, without local fields or spin–orbit coupling. The free electrons' damping isn't calculated, but taken as 0.1 eV. The transitions between bands are smeared by 0.1 eV, and their lifetimes, which would smooth peaks and dips, are left out.", "A reflectance is a flat surface's at normal incidence, and the colour is that of its mirror reflection in daylight. They and ε are means over polarisations. The film is free-standing and has that mean ε, and the sunlight is AM1.5G. The sphere is far smaller than the wavelength, and a value for a range is a mean over photon energy.", "These are the figures of the magnetic order that is given, and can change much with that order. The plasma energy and colour can be far off if the moments are false. r²SCAN misplaces the f levels of La, so the transitions from or to them are unreliable.", "The lowest plasmon is taken as the first energy at which ε₁ rises through zero with an ε₂ under 2, or under 5 if that zero is sharp. The strongest peak of energy loss can lie far higher. Over 8 eV ε₁ often grazes zero, so the plasmon can be many eV wide, and another zero could have counted. Its energy hasn't been tested against measurement."], "caution": "The crystal's structure or ground state is in some doubt; see the notes after the results.", "values": {"unscreened_plasma_energy_of_free_electrons_eV": 2.75, "least_unscreened_plasma_energy_over_polarisations_eV": 1.73, "polarisation_of_plasmon_and_onset": "across c", "lowest_plasmon_eV": 12.0, "interband_onset_eV": null, "reflectance_percent": {"450 nm": 60, "550 nm": 60, "633 nm": 62, "650 nm": 61}, "permittivity_at_633_nm": {"ε1": -6.5, "ε2": 23}, "interband_ε2": {"0.5 eV": 91, "0.75 eV": 52, "1 eV": 37, "1.25 eV": 31, "1.5 eV": 26, "2 eV": 22, "3 eV": 11, "5 eV": 4.1}, "plasmonic_quality_−ε1/ε2_at_633_nm": 0.28, "colour_CIELAB": {"L*": 82, "a*": 1, "b*": 1, "C*": 1}, "sunlight_absorbed_by_an_opaque_piece_percent": 37, "daylight_through_a_10_nm_film_percent": 22, "width_of_hyperbolic_range_eV": 0.0, "absorption_of_a_small_sphere_in_water_um2_per_um3": {"400 to 700 nm": 16, "700 to 1350 nm": 4.9}, "mean_interband_ε2_from_800_to_2500_nm": 43}, "structure": {"cell": {"a": 3.543, "c": 34.44}, "sites": [["La", "3a", 0, 0, 0], ["Y", "3a", 0, 0, 0.4222], ["Y", "3a", 0, 0, 0.5744], ["Zr", "3a", 0, 0, 0.1647]], "relaxed_in": "r²SCAN", "starting_structure": "a calculated one from the Alexandria database"}, "ground_state": {"method": "r²SCAN", "program": "dft", "energy_above_hull_meV_per_atom": 104, "magnetic_order": "ferrimagnetic"}, "notes_on_the_results": {"notes": ["The free electrons' plasma energy is 2.75 eV (3.1 across c and 1.7 along c). The plasmon is given for light polarised across c, where the crystal conducts best. With the transitions between bands, the lowest plasmon lies at 12.00 eV, where that polarisation's ε₁ rises through zero and ε₂, with the free electrons' part, is 0.53.", "For light polarised across c, the ε₂ of the transitions between bands is already over 1 at 0.3 eV, the lowest energy that is looked at, so no onset is given. A clear window, in which it stays under 1 just above the plasmon, is looked for only where the plasmon lies under 5 eV.", "At 633 nm, depending on the polarisation, it reflects 63% across c and 60% along c, a contrast of 2 points by the unrounded values.", "The absorption of a small sphere of it in water has no strong, clear peak between 0.5 and 5 eV, but rises to 133 μm² per μm³ by 5 eV. The sphere's plasmon needs ε₁ near −3.5 and a small ε₂.", "From 0.3 eV, the lowest energy that is looked at, to 0.51 eV, ε₁ is negative for one polarisation and positive for another. But to count as hyperbolic it has to be larger in size than ε₂ in both, and no such range is 0.05 eV wide. Within that stretch it comes nearest at 0.30 eV, where ε is −40 + 150i across c and 35 + 172i along c.", "The remaining notes are on the crystal's structure and ground state.", "DFT often gives a metal weak moments that the real one lacks, so this one's may not be real."]}, "run_times": {"this_property": ["r²SCAN single point with independent-particle optics (4 atoms, 2,000 k-points, 86 bands, k·p interpolation between the k-points, spin-polarised): 2.1 min on 16 vCPUs (Intel Xeon)."]}}